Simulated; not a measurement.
{"formula": "KIrIO6", "space_group": "P312", "property": "magnetic ground state among collinear orders", "method": {"name": "r²SCAN", "program": "The DFT code, and the DFT code for spin–orbit coupling, in r²SCAN's locally collinear form", "known_error": "On insulators without a U in our tests, it told rightly whether a magnet has a net moment or is an antiferromagnet in 124 of 135, missed measured ordered moments by 0.4 μB on average, and gave an order to 9 of 22 that really have none. Its competing phases and elements may have used any of our builds. Put on one zero, their energies agreed within 0.13 meV per atom in nine of ten, but about one magnetic run in fifty ended in another state."}, "notes": ["The moments are spins alone, and a site's is that within a sphere whose radius is about 0.4 of its atom's shortest bond. That holds only a third to three quarters of a 4d or 5d ion's spin.", "The values with spin–orbit coupling rest on a further run, with no atom moved and the spins started along c. All the others leave it out.", "The magnetic orders were compared without spin–orbit coupling, which is strong on Ir, and can change which is lowest."], "caution": "Some of these results are doubtful; see the notes after them.", "values": {"magnetic_order": "ferromagnetic", "kind_of_order_is_decided_in_this_method": false, "net_moment_μB_per_formula_unit": 1.0, "magnetisation_T": 0.083, "site_moments_μB": {"Ir": 0.44, "O": [0.13, 0.01]}, "with_spin_orbit": {"sizes_of_spin_moments_μB": {"Ir": 0.4}, "net_spin_moment_μB_per_formula_unit": 0.89}, "without_it_on_the_same_k_points": {"sizes_of_spin_moments_μB": {"Ir": 0.45}, "net_spin_moment_μB_per_formula_unit": 1.0}, "list_of_orders_from_another_structure_or_filling": [{"order": "spins opposed in none of the Ir–Ir pairs at 5.18 Å and all at 5.98 Å", "energy_meV_per_magnetic_atom": -0.1}, {"order": "parallel spins", "energy_meV_per_magnetic_atom": 0}, {"order": "spins opposed in half of the Ir–Ir pairs at 5.18 Å and none at 5.98 Å", "energy_meV_per_magnetic_atom": 4.3}, {"order": "spins opposed in all of the Ir–Ir pairs at 5.18 Å and all at 5.98 Å", "energy_meV_per_magnetic_atom": 10.0}]}, "structure": {"cell": {"a": 5.219, "c": 5.977}, "sites": [["K", "1a", 0, 0, 0], ["Ir", "1d", "1/3", "2/3", 0.5], ["I", "1f", "2/3", "1/3", 0.5], ["O", "6l", 0.3781, 0.0085, 0.6792]], "relaxed_in": "r²SCAN", "starting_structure": "a calculated one, made by putting other elements into a structure from the Materials Project or the Crystallography Open Database and relaxing it with the learned potential PET-OMat"}, "ground_state": {"method": "r²SCAN", "program": "The DFT code, and the DFT code for spin–orbit coupling, in r²SCAN's locally collinear form", "energy_above_hull_meV_per_atom": 52}, "notes_on_the_results": {"notes": ["By their coarse meshes of k-points, the list's energies can be several meV off.", "The runs in the list of orders had another structure, spin state or filling of the orbitals than the ground state, so their energies don't measure the coupling of its spins.", "The magnetic order is undecided, since the lowest states are too close to rank with confidence. One of them has opposed spins and no net moment, and the values are for another.", "No state is clearly lower than this one, of those found from 13 collinear starts. The list's distances and energies, per Ir, are from rougher runs with fewer k-points, on one structure close to the final one. With the two compared states relaxed and with the full k-points, the best other state lies 0.1 meV per Ir lower. That is so slight that parallel spins are shown by convention. The list leaves out further states, from +10.1 up.", "Parallel spins gain 76 meV per Ir on leaving the crystal's symmetry, under which the electrons share a degenerate level's orbitals equally. That comes from filling some of those orbitals rather than others, together with the distortion, and mostly from the filling if the atoms hardly move.", "A distortion to a lower symmetry strains the crystal by up to 1.7% and shifts atoms by up to 0.06 Å, which is averaged out in the structure that is given. Before that averaging, Ir has 6 O (2 at 1.94, 2 at 2.01 and 2 at 2.03 Å).", "Without a U, the gap in r²SCAN of a compound with moments on an open d shell can be several times too narrow.", "The two runs' gaps are 0.38 eV with the coupling and 0.42 eV without it. The gap with the coupling is given as it stands, so its difference from the ground state's own gap includes the change of PAW data. The spins' common axis was held where it started, and another may be lower in energy.", "With spin–orbit coupling, Ir's spin density can point many ways within each atom, and r²SCAN has no unique form for that. The run with it takes the locally collinear form, which follows the spin's direction at each point. The gap and Ir's spin can depend strongly on that choice, and on the code. The projected form, which is the DFT code's default and takes only the spin along one axis, tends to give narrower gaps, and the multicollinear form wider ones. None is known to be the most accurate.", "The integral of the spin density's size, whatever its direction, is 1.07 μB per formula unit with the coupling and 1.09 without it."]}}